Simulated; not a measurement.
{"formula": "TaRuPdPt", "space_group": "Pmmm", "property": "electric field gradients and quadrupole couplings", "method": {"name": "r²SCAN", "program": "our DFT code", "known_error": "These runs use's own PAW data, which differ from the ground state's."}, "notes": ["The gradients are for atoms at rest. Vzz is the tensor's principal value of largest size. A coupling is the size of eQVzz/h, for the isotope's tabulated quadrupole moment Q (Stone, IAEA, INDC(NDS)-0833, 2021).", "Spin–orbit coupling is left out, which can move the gradients at and beside Ta and Pt. In our tests it moved some heavy elements' by next to nothing, and Bi's in Bi₂Se₃ by over half.", "We haven't compared a gradient at Pt with measurement, so the known error doesn't cover it."], "caution": "Some of these results are doubtful; see the notes after them.", "structure": {"cell": {"a": 3.824, "b": 3.879, "c": 4.046}, "sites": [["Ta", "1a", 0, 0, 0], ["Ru", "1f", 0.5, 0.5, 0], ["Pd", "1g", 0, 0.5, 0.5], ["Pt", "1d", 0.5, 0, 0.5]], "relaxed_in": "r²SCAN", "starting_structure": "a calculated one from the Alexandria database"}, "values": {"sites": {"Ta": {"Vzz_1e21_V_per_m2": -3.8, "asymmetry": 0.12, "isotope": "181Ta", "quadrupole_coupling_size_MHz": 291, "highest_NQR_line_MHz": 62.3}, "Ru": {"Vzz_1e21_V_per_m2": -4.29, "asymmetry": 0.55, "isotope": "101Ru", "quadrupole_coupling_size_MHz": 47.7, "highest_NQR_line_MHz": 13.6}, "Pd": {"Vzz_1e21_V_per_m2": -3.23, "asymmetry": 0.28, "isotope": "105Pd", "quadrupole_coupling_size_MHz": 51.6, "highest_NQR_line_MHz": 15.2}, "Pt": {"Vzz_1e21_V_per_m2": 8.27, "asymmetry": 0.24, "Vzz_axis": "along a"}}}, "ground_state": {"method": "r²SCAN", "program": "our DFT code", "energy_above_hull_meV_per_atom": 55, "magnetic_order": "none"}, "notes_on_the_results": {"notes": ["By Löwdin's projections in our DFT code, Pt's d orbitals hold 8.87 electrons, and dxy + dx²−y² − (dxz + dyz)/2 − dz² is −0.03, with z along the axis of Vzz. These counts move charge from anions to cations, so they compare only between sites with like neighbours, and to about 0.03 electron. A positive imbalance makes Vzz more positive, but uneven p orbitals, which aren't counted, often outweigh it.", "The gradient at Pd and Pt is what is left of large parts that cancel. In our repeats of gradients over 0.3 × 10²¹ V/m² that passed our other checks, our DFT code's and VASP's sizes differed by over a quarter at 3 of 36 sites of Pd.", "At Ta, Ru and Pd, a coarser mesh of k-points may change the gradient by up to a quarter, or by 0.04 × 10²¹ V/m² where it is small."]}, "run_times": {"this_property": ["Our DFT code, r²SCAN single point with electric field gradients (4 atoms, 16,758 k-points): 2.9 min on 4 vCPUs (Intel Xeon).", "Our DFT code, r²SCAN single point with electric field gradients on a coarser k-mesh as a check (4 atoms, 6,300 k-points): 2.6 min on 4 vCPUs (Intel Xeon).", "Our DFT code, r²SCAN single point (4 atoms, 3,456 k-points): 40 s on 4 vCPUs (AMD EPYC).", "Together these used 24 vCPU-minutes."]}}